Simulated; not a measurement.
{"property": "formation energy and charge levels of a defect in a 2D semiconductor or insulator", "host": "monolayer WSe₂ (2H)", "formula": "WSe2", "defect": "Ni on a site of W beside a vacancy on a site of Se", "symbol": "Ni_W–v_Se", "series": ["Atoms on a site of W, beside a vacancy on a site of Se, in monolayer WSe₂, with what is put in changing", "Monolayers with Ni on the site of a cation beside a vacancy on the site of an anion, with the host changing"], "method": "Plane-wave PAW DFT in our DFT code, on a free-standing monolayer that repeats only in its plane, with no symmetry and no vibrations. r²SCAN+rVV10 made 95 rough relaxations in a cell of 48 sites at one k-point, from different sites, remade bonds, random moves and net spins, and from the lowest neutral shapes among 120 relaxations in the learned potential PET-MAD and in another. r²SCAN+rVV10 relaxed the lowest few at each charge in the main cell of 108 sites at Γ, and HSE06, which has no dispersion here, relaxed the lowest few of those, and each charge's shape at the next. r²SCAN+rVV10 also tried HSE06's lowest. rev-vdW-DF2 relaxed only r²SCAN+rVV10's lowest, or failing that HSE06's. Each of these three functionals has its own lattice, which is held. Forces were brought under 0.025 eV/Å. The charges from −2 to +2 were tried. The screened hybrid is a single point on HSE06's structure. It is r²SCAN with a share of exact exchange that follows the sheet's calculated screening, from 6% at short range to 100% at long range. Spin–orbit coupling is only in the values that name it, which are single points with any moment along the normal. Each listed charge's lowest state in the main cell was tested by our DFT code's search for lower electronic states. A charged cell is corrected to a lone defect by our own form of the dielectric-slab correction (after Komsa and others, Phys. Rev. X 4, 031044), with r²SCAN+rVV10's static polarisabilities and the far atoms' potentials. The large cell has 243 sites.", "lab_check_and_known_error": "This kind missed its lab check for levels, sites and ionisation energies, and passed it for the type of doping. The levels were measured by tunnelling in Mo and W dichalcogenides on substrates, while these sheets are free, and are themselves uncertain by 0.1 to 0.35 eV. With spin–orbit shifts added, HSE06's one-electron levels missed 21 measured depths by 0.30 eV on average (14% of the gap, against a mark of 10%), mostly by being shallower, and ordered 87% of clearly different pairs rightly. Its charge transition levels missed 12 by 0.29 eV (15%), the screened hybrid's by 0.27 (14%), and both ordered only 55% rightly. HSE06 had the measured type of doping in 24 of 26 cases, and the site, shape or spin in 10 of 14, some of them measured on thicker crystals, and two hosts' ionisation energies missed by 3% on average. Before doubtful measurements were set aside those were 25 of 29, 10 of 15 and, for three hosts, 6%. No formation energy was checked against a measurement. In r²SCAN+rVV10, and mostly in Mo and W dichalcogenides, a cell about twice as large moved formation energies and levels by 0.02 eV on average (under 1% of the mean energy or gap), though a shallow carrier's can move by 0.2. In that functional VASP repeated 49 formation energies to 0.02 eV on average (0.7% of their mean size), and 99 levels to under 0.01 eV (0.3% of the gap). In 59 cases from across this kind, a search with three times the starts found an HSE06 state that was over 0.1 eV lower (4% of a typical gap) at 10 of 195 charges, by up to 0.85 eV, though at none in a Mo or W dichalcogenide.", "definitions": "A defect counts as named while its guests stay near their sites and no other atom leaves its own by most of a bond. Other defects of the same atoms, such as swaps, weren't searched in full. Charge transition levels are thermodynamic, between the lowest shapes and spins found at each charge, and include the weakly screened energy of charging a sheet in vacuum. Of the band gaps, only the screened hybrid's and G₀W₀'s have that energy too, so a level just beyond another method's edge (a negative depth) can be inside a free sheet's gap. The screened hybrid's depths can be a few tenths of an eV too large, as its gap is mostly wider than G₀W₀'s and lacks spin–orbit coupling. A substrate or a dielectric would narrow the gap, and make donors and acceptors shallower. A carrier spreads over the cell if its mean weight on the outer half of the atoms is over 60% of that on all. A charge that is only such a carrier isn't counted, and a method that doesn't hold a charge has no value for its levels. A defect that is positive at mid-gap acts as a donor, and one that is negative as an acceptor, while a neutral one may still be a deep trap. There two charges are given where a level lies within 0.1 eV, and a neutral defect's spread carrier counts as given up. The screening length is 2π times the in-plane polarisability. One-electron levels are Kohn–Sham eigenvalues above that method's valence band, aligned by the far atoms with no charge correction. They're among the ten bands on either side of the last filled one, less those that spread over the cell. Without spin or spin–orbit coupling each holds two electrons. HSE06's solid reservoirs have r²SCAN+rVV10's cells, which are scaled to its own minimum unless they hold layers, chains or molecules. In a limit that is rich in one of the host's elements, the monolayer sets the other's, and no further compound is considered. A method in which the monolayer is unstable against its elements has no such limits. Heights count from the bent sheet, and nearest atoms are in Å from the defect's middle, with z along the normal. Moments are Hirshfeld's. A small v is a vacancy.", "notes": ["The functionals differ over magnetic metals, and HSE06 suits them least, so formation energies from metallic Ni are less sure, though the levels don't rest on that. In HSE06, r²SCAN+rVV10 and rev-vdW-DF2 that metal has 0.9, 0.7 and 0.6 μB, and a cohesion of 3.4, 4.8 and 4.9 eV an atom.", "Ni_W–v_Se(-1) is counted, in r²SCAN+rVV10 and the runs that start from it, with another shape. There: One Se lies 1.66 Å inwards and 0.34 Å sideways from a site of Se, with 1 Ni at 2.29 Å and 2 W at 2.37 Å. One Ni lies 0.73 Å sideways from a site of W, with 5 Se at 2.29 and 2.31 (×4) Å and 2 W at 2.77 Å. A site of Se is empty, and around it W–W is 3.89 Å, against 3.30 Å in the perfect sheet.", "Ni_W–v_Se(-2) is counted, in r²SCAN+rVV10 and the runs that start from it, with another shape. There: One Se lies 1.65 Å inwards and 0.32 Å sideways from a site of Se, with 1 Ni at 2.35 Å and 2 W at 2.37 Å. One Ni lies 0.77 Å sideways from a site of W, with 5 Se at 2.31 (×4) and 2.35 Å and 2 W at 2.75 Å. A site of Se is empty, and around it W–W is 3.84 Å, against 3.30 Å in the perfect sheet.", "Ni_W–v_Se(-2) has another spin within 0.05 eV in HSE06, so its spin is undecided.", "In HSE06 the level to the charge +2 lies well inside the valence band, and isn't listed."], "host_values": {"lattice_constants_Å": {"HSE06": [3.287], "r²SCAN+rVV10": [3.299], "rev-vdW-DF2": [3.304]}, "bonds_in_HSE06_Å": {"W–Se": [2.52]}, "band_gap_eV": {"HSE06": 2.08, "screened hybrid": 2.58, "r²SCAN+rVV10": 1.7, "rev-vdW-DF2": 1.6, "r²SCAN+rVV10 with spin–orbit coupling": 1.41, "G₀W₀ from r²SCAN, on HSE06's structure": 2.35}, "valence_band_from_the_vacuum_eV": {"HSE06": -5.47, "screened hybrid": -5.77, "r²SCAN+rVV10": -5.34, "rev-vdW-DF2": -5.31, "r²SCAN+rVV10 with spin–orbit coupling": -5.09}, "static_screening_length_in_r²SCAN+rVV10_Å": 44.1, "formation_energy_eV_per_formula_unit": {"HSE06": -1.94, "r²SCAN+rVV10": -1.62, "rev-vdW-DF2": -1.48}}, "formation_energy_when_neutral_eV": {"from fcc Ni, bcc W and solid Se (P3_121)": {"HSE06": 4.94, "r²SCAN+rVV10": 4.73, "rev-vdW-DF2": 4.54, "r²SCAN+rVV10 in the large cell": 4.75}, "on the two limits": "They are lower bounds, since a guest's own compounds with the host's elements may form first, which can raise them by several eV.", "W-rich, with Ni from fcc Ni": {"HSE06": 3.97, "r²SCAN+rVV10": 3.92, "rev-vdW-DF2": 3.8}, "Se-rich, with Ni from fcc Ni": {"HSE06": 2.99, "r²SCAN+rVV10": 3.11, "rev-vdW-DF2": 3.06}}, "energy_to_part_it_into_its_two_neutral_defects_eV": {"HSE06": 1.65, "r²SCAN+rVV10": 1.55, "rev-vdW-DF2": 1.46}, "charge_with_the_Fermi_level_at_mid_gap": {"HSE06": "0", "screened hybrid": "0", "r²SCAN+rVV10": "0", "rev-vdW-DF2": "0"}, "charges_stable_within_the_gap": {"HSE06": [1, 0, -1], "screened hybrid": [1, 0, -1]}, "charge_transition_levels": [{"transition": "(+1/0)", "from_the_vacuum_eV": {"HSE06": -5.21, "screened hybrid": -5.2, "r²SCAN+rVV10": -5.2, "rev-vdW-DF2": -5.23, "r²SCAN+rVV10 with spin–orbit coupling": -5.17, "r²SCAN+rVV10 in the large cell": -5.22}, "above_the_valence_band_eV": {"HSE06": 0.27, "screened hybrid": 0.57, "r²SCAN+rVV10": 0.15, "rev-vdW-DF2": 0.08, "r²SCAN+rVV10 with spin–orbit coupling": -0.08, "r²SCAN+rVV10 in the large cell": 0.13}, "below_the_conduction_band_eV": {"HSE06": 1.81, "screened hybrid": 2.01, "r²SCAN+rVV10": 1.55, "rev-vdW-DF2": 1.52, "r²SCAN+rVV10 with spin–orbit coupling": 1.49, "r²SCAN+rVV10 in the large cell": 1.57}}, {"transition": "(0/-1)", "caution": "Some of these results are doubtful; see the notes after them.", "from_the_vacuum_eV": {"HSE06": -4.16, "screened hybrid": -4.16, "r²SCAN+rVV10": -4.23, "rev-vdW-DF2": -4.12, "r²SCAN+rVV10 with spin–orbit coupling": -4.21, "r²SCAN+rVV10 in the large cell": -4.21}, "above_the_valence_band_eV": {"HSE06": 1.32, "screened hybrid": 1.61, "r²SCAN+rVV10": 1.12, "rev-vdW-DF2": 1.19, "r²SCAN+rVV10 with spin–orbit coupling": 0.88, "r²SCAN+rVV10 in the large cell": 1.14}, "below_the_conduction_band_eV": {"HSE06": 0.76, "screened hybrid": 0.97, "r²SCAN+rVV10": 0.58, "rev-vdW-DF2": 0.41, "r²SCAN+rVV10 with spin–orbit coupling": 0.54, "r²SCAN+rVV10 in the large cell": 0.57}, "notes_on_the_results": {"caution": ["At the charge -1, r²SCAN+rVV10 has another shape or spin than HSE06, and rev-vdW-DF2 starts from that."]}}, {"transition": "(-1/-2)", "from_the_vacuum_eV": {"HSE06": -3.23, "screened hybrid": -3.13, "r²SCAN+rVV10": -3.22, "rev-vdW-DF2": -3.21, "r²SCAN+rVV10 with spin–orbit coupling": -3.2, "r²SCAN+rVV10 in the large cell": -3.25}, "above_the_valence_band_eV": {"HSE06": 2.24, "screened hybrid": 2.64, "r²SCAN+rVV10": 2.13, "rev-vdW-DF2": 2.1, "r²SCAN+rVV10 with spin–orbit coupling": 1.89, "r²SCAN+rVV10 in the large cell": 2.09}, "below_the_conduction_band_eV": {"HSE06": -0.17, "screened hybrid": -0.06, "r²SCAN+rVV10": -0.42, "rev-vdW-DF2": -0.5, "r²SCAN+rVV10 with spin–orbit coupling": -0.48, "r²SCAN+rVV10 in the large cell": -0.39}, "notes_on_the_results": {"caution": ["At the charge -1, r²SCAN+rVV10 has another shape or spin than HSE06, and rev-vdW-DF2 starts from that. At the charge -2, r²SCAN+rVV10 has another shape or spin than HSE06, and rev-vdW-DF2 starts from that."]}}], "agreement_of_the_methods": "HSE06, r²SCAN+rVV10 and rev-vdW-DF2 agree on the sign of the formation energy from the elements, and span 0.40 eV, or 8% of the largest. HSE06, screened hybrid, r²SCAN+rVV10 and rev-vdW-DF2 agree on its charge at mid-gap. From the vacuum, the 4 functionals' (+1/0) levels span 0.03 eV, or 1% of HSE06's gap. From the vacuum, the 4 functionals' (0/-1) levels span 0.11 eV, or 5% of HSE06's gap. From the vacuum, the 4 functionals' (-1/-2) levels span 0.10 eV, or 5% of HSE06's gap.", "states": [{"charge": 1, "method": "HSE06", "net_spin_μB": 1, "structure": "One Ni lies 0.15 Å along the normal and 0.60 Å sideways from a site of W, with 5 Se at 2.33 (×4) and 2.51 Å and 4 W at 2.86 (×2) and 3.42 (×2) Å. A site of Se is empty, and around it W–W is 3.26 Å, against 3.29 Å in the perfect sheet. The two sites are 2.52 Å apart.", "largest_moments_μB": ["W 0.20", "W 0.19", "W 0.18", "W 0.18"], "Bader_charges_e": ["Ni +0.31"], "one_electron_levels_in_the_gap_eV": {"HSE06": ["0.17: up, filled, 67% on W, 31% on Se", "1.00: up, empty, 52% on W, 33% on Se, 15% on Ni", "1.30: up, empty, 61% on W, 36% on Se", "1.64: up, empty, 54% on Se, 31% on Ni, 15% on W", "1.84: up, empty, 69% on W, 26% on Se", "2.04: up, empty, 68% on W, 32% on Se", "0.01: down, filled, 69% on W, 30% on Se", "0.87: down, empty, 65% on W, 32% on Se", "1.09: down, empty, 49% on W, 34% on Se, 16% on Ni", "1.40: down, empty, 61% on W, 35% on Se", "1.69: down, empty, 55% on Se, 32% on Ni, 13% on W", "1.85: down, empty, 68% on W, 29% on Se"], "r²SCAN+rVV10 with spin–orbit coupling": ["0.03: filled", "0.32: empty", "0.45: empty", "0.53: empty", "0.73: empty", "0.80 (×2): empty", "0.86: empty", "1.18 (×2): empty"]}, "charge_correction_eV": 0.73, "nearest_atoms": ["Ni 0.00 -1.25 -0.19", "Se 0.00 0.99 -1.33", "Se 1.60 -1.53 1.47", "Se -1.60 -1.53 1.47", "Se 1.71 -1.66 -1.72", "Se -1.71 -1.66 -1.72", "W -1.63 2.29 -0.09", "W 1.63 2.29 -0.09", "W -1.71 -3.54 -0.06", "W 1.71 -3.54 -0.06", "Se 3.19 1.26 1.60", "Se -3.19 1.26 1.60", "Se -1.60 4.08 1.66", "Se 1.61 4.08 1.66", "W 3.36 -0.62 -0.08", "W -3.36 -0.62 -0.08", "Se 0.00 -4.47 -1.69", "Se 0.00 -4.41 1.60"], "next_states_found": [{"higher_by_eV": {"HSE06": 0.26}, "net_spin_μB": 3, "structure": "One Se lies 1.66 Å inwards and 0.28 Å sideways from a site of Se, with 1 Ni at 2.31 Å and 2 W at 2.36 Å. One Ni lies 0.69 Å sideways from a site of W, with 5 Se at 2.32 Å and 2 W at 2.79 Å. A site of Se is empty, and around it W–W is 3.83 Å, against 3.29 Å in the perfect sheet."}, {"higher_by_eV": {"HSE06": 0.29}, "net_spin_μB": 3, "structure": "One Ni lies 0.12 Å along the normal and 0.62 Å sideways from a site of W, with 5 Se at 2.32 (×4) and 2.60 Å and 4 W at 2.85 (×2) and 3.40 (×2) Å. A site of Se is empty, and around it W–W is 3.32 Å, against 3.29 Å in the perfect sheet. The two sites are 2.52 Å apart."}]}, {"charge": 0, "method": "HSE06", "net_spin_μB": 0, "structure": "One Ni lies 0.16 Å along the normal and 0.66 Å sideways from a site of W, with 5 Se at 2.31 (×2), 2.33 (×2) and 2.47 Å and 2 W at 2.82 Å. A site of Se is empty, and around it W–W is 3.41 Å, against 3.29 Å in the perfect sheet. The two sites are 2.52 Å apart.", "Bader_charges_e": ["Ni +0.32"], "one_electron_levels_in_the_gap_eV": {"HSE06": ["0.07: filled, 68% on W, 31% on Se", "0.36: filled, 66% on W, 32% on Se", "1.26: empty, 52% on W, 33% on Se, 15% on Ni", "1.59: empty, 57% on W, 39% on Se", "1.79: empty, 47% on Se, 30% on W, 23% on Ni", "1.93: empty, 53% on W, 36% on Se, 11% on Ni"], "r²SCAN+rVV10 with spin–orbit coupling": ["0.18 (×2): filled", "0.66 (×2): empty", "0.98 (×4): empty", "1.21 (×2): empty"]}, "nearest_atoms": ["Ni 0.00 -1.28 -0.20", "Se 0.00 0.97 -1.22", "Se 1.60 -1.49 1.46", "Se -1.60 -1.49 1.46", "Se 1.72 -1.62 -1.72", "Se -1.72 -1.62 -1.72", "W -1.71 2.25 -0.07", "W 1.71 2.25 -0.07", "W 1.74 -3.49 -0.06", "W -1.74 -3.49 -0.06", "Se -1.62 4.08 1.65", "Se 1.62 4.08 1.65", "Se 3.25 1.29 1.64", "Se -3.25 1.29 1.64", "W 3.38 -0.54 -0.08", "W -3.38 -0.54 -0.08", "Se 0.00 -4.42 -1.69", "Se 0.00 -4.36 1.59"], "next_states_found": [{"higher_by_eV": {"HSE06": 0.12}, "net_spin_μB": 2, "structure": "One Ni lies 0.13 Å along the normal and 0.63 Å sideways from a site of W, with 5 Se at 2.31 (×4) and 2.60 Å and 4 W at 2.84 (×2) and 3.39 (×2) Å. A site of Se is empty, and around it W–W is 3.17 Å, against 3.29 Å in the perfect sheet. The two sites are 2.52 Å apart."}, {"higher_by_eV": {"HSE06": 0.18}, "net_spin_μB": 0, "structure": "One Ni lies 0.12 Å along the normal and 0.63 Å sideways from a site of W, with 5 Se at 2.31 (×3), 2.33 and 2.64 Å and 4 W at 2.85 (×2) and 3.39 (×2) Å. A site of Se is empty, and around it W–W is 3.16 Å, against 3.29 Å in the perfect sheet. The two sites are 2.52 Å apart. Its moments are opposed (a broken-symmetry state), so this isn't a true gap between multiplets."}]}, {"charge": -1, "method": "HSE06", "net_spin_μB": 1, "structure": "One Ni lies 0.13 Å along the normal and 0.70 Å sideways from a site of W, with 5 Se at 2.30 (×2), 2.32 (×2) and 2.60 Å and 2 W at 2.80 Å. A site of Se is empty, and around it W–W is 3.32 Å, against 3.29 Å in the perfect sheet. The two sites are 2.52 Å apart.", "largest_moments_μB": ["Ni 0.40", "W 0.19", "W 0.19", "W 0.06", "W 0.06"], "Bader_charges_e": ["Ni +0.36"], "one_electron_levels_in_the_gap_eV": {"HSE06": ["0.16: up, filled, 68% on W, 31% on Se", "0.54: up, filled, 64% on W, 33% on Se", "0.71: up, filled, 52% on W, 36% on Se, 12% on Ni", "1.66: up, empty, 61% on W, 36% on Se", "1.94: up, empty, 50% on Se, 26% on W, 24% on Ni", "2.05: up, empty, 62% on W, 30% on Se, 8% on Ni", "0.17: down, filled, 68% on W, 31% on Se", "0.60: down, filled, 64% on W, 33% on Se", "1.63: down, empty, 62% on W, 30% on Se, 8% on Ni", "1.75: down, empty, 47% on W, 36% on Se, 17% on Ni", "2.05: down, empty, 73% on W, 25% on Se"], "r²SCAN+rVV10 with spin–orbit coupling": ["0.15: filled", "0.20: filled", "0.26: filled", "0.31: filled", "0.41: filled", "0.94 (×2): empty", "1.04: empty", "1.08: empty", "1.27: empty", "1.33 (×2): empty"]}, "charge_correction_eV": 0.74, "nearest_atoms": ["Ni 0.00 -1.30 0.18", "Se 0.00 1.05 1.28", "Se -1.59 -1.49 -1.47", "Se 1.59 -1.49 -1.47", "Se 1.70 -1.61 1.73", "Se -1.70 -1.61 1.73", "W -1.66 2.32 0.10", "W 1.66 2.32 0.10", "W 1.71 -3.51 0.06", "W -1.71 -3.51 0.06", "Se -3.21 1.31 -1.61", "Se 3.21 1.31 -1.61", "Se -1.61 4.13 -1.64", "Se 1.61 4.13 -1.64", "W 3.36 -0.55 0.09", "W -3.36 -0.55 0.09", "Se 0.00 -4.43 1.69", "Se 0.00 -4.38 -1.61"], "next_states_found": [{"higher_by_eV": {"HSE06": 0.05}, "net_spin_μB": 1, "structure": "One Se lies 1.65 Å inwards and 0.35 Å sideways from a site of Se, with 1 Ni at 2.28 Å and 2 W at 2.37 Å. One Ni lies 0.73 Å sideways from a site of W, with 5 Se at 2.28 and 2.30 (×4) Å and 2 W at 2.76 Å. A site of Se is empty, and around it W–W is 3.87 Å, against 3.29 Å in the perfect sheet."}, {"higher_by_eV": {"HSE06": 0.06}, "net_spin_μB": 1, "structure": "One Ni lies 0.18 Å along the normal and 0.59 Å sideways from a site of W, with 5 Se at 2.41 (×2) and 2.43 (×3) Å and 2 W at 2.84 Å. A site of Se is empty, and around it W–W is 3.34 Å, against 3.29 Å in the perfect sheet. The two sites are 2.52 Å apart."}]}, {"charge": -2, "method": "HSE06", "net_spin_μB": 2, "structure": "One Ni lies 0.16 Å along the normal and 0.62 Å sideways from a site of W, with 5 Se at 2.42 (×4) and 2.53 Å and 4 W at 2.82 (×2) and 3.43 (×2) Å. A site of Se is empty, and around it W–W is 3.25 Å, against 3.29 Å in the perfect sheet. The two sites are 2.52 Å apart.", "largest_moments_μB": ["Ni 1.23", "Se 0.09", "Se 0.09", "W 0.09", "W 0.09", "Se 0.09", "Se 0.09"], "Bader_charges_e": ["Ni +0.51"], "one_electron_levels_in_the_gap_eV": {"HSE06": ["0.26: up, filled, 68% on W, 30% on Se", "0.65: up, filled, 60% on Se, 29% on W, 11% on Ni", "0.82: up, filled, 51% on Se, 42% on W, 7% on Ni", "0.89: up, filled, 51% on W, 40% on Se, 9% on Ni", "1.73: up, empty, 63% on W, 34% on Se", "0.26: down, filled, 65% on W, 31% on Se", "0.86: down, filled, 61% on W, 35% on Se", "1.75: down, empty, 64% on W, 32% on Se"], "r²SCAN+rVV10 with spin–orbit coupling": ["0.27: filled", "0.34: filled", "0.41: filled", "0.45: filled", "0.59: filled", "0.82: filled", "1.17: empty", "1.25: empty", "1.31: empty", "1.38: empty"]}, "charge_correction_eV": 3.01, "nearest_atoms": ["Ni 0.00 -1.26 -0.21", "Se 0.00 1.01 -1.34", "Se 1.78 -1.66 -1.80", "Se -1.78 -1.66 -1.80", "Se 1.66 -1.53 1.53", "Se -1.66 -1.53 1.53", "W -1.63 2.28 -0.11", "W 1.63 2.28 -0.11", "W 1.69 -3.52 -0.06", "W -1.69 -3.52 -0.06", "Se 3.20 1.26 1.59", "Se -3.20 1.26 1.59", "Se -1.60 4.08 1.64", "Se 1.60 4.08 1.64", "W 3.37 -0.62 -0.09", "W -3.37 -0.62 -0.09", "Se 0.00 -4.45 -1.69", "Se 0.00 -4.39 1.60"], "next_states_found": [{"higher_by_eV": {"HSE06": 0.01}, "net_spin_μB": 0, "structure": "One Se lies in the sheet's middle plane, in a hollow, with 1 Ni at 2.27 Å and 2 W at 2.37 Å. One Ni lies 0.75 Å sideways from a site of W, with 5 Se at 2.27 and 2.39 (×4) Å and 2 W at 2.73 Å. A site of Se is empty, and around it W–W is 3.84 Å, against 3.29 Å in the perfect sheet. A site of Se is empty, and around it W–W is 3.84 Å, against 3.29 Å in the perfect sheet. Its moments are opposed (a broken-symmetry state), so this isn't a true gap between multiplets."}, {"higher_by_eV": {"HSE06": 0.06}, "net_spin_μB": 2, "structure": "One Se lies 1.66 Å inwards and 0.32 Å sideways from a site of Se, with 1 Ni at 2.34 Å and 2 W at 2.36 Å. One Ni lies 0.76 Å sideways from a site of W, with 5 Se at 2.30 (×2), 2.32 (×2) and 2.34 Å and 2 W at 2.75 Å. A site of Se is empty, and around it W–W is 3.83 Å, against 3.29 Å in the perfect sheet."}]}], "lowest_neutral_shapes_of_the_search": [{"method": "r²SCAN+rVV10, roughly, in the small cell", "above_the_lowest_eV": 0.0, "net_spin_μB": 0, "structure": "One Se lies 1.10 Å inwards and 0.41 Å sideways from a site of Se, with 1 Ni at 2.30 Å and 2 W at 2.38 Å. One Ni lies 0.11 Å along the normal and 0.77 Å sideways from a site of W, with 5 Se at 2.31 (×3) and 2.32 (×2) Å and 2 W at 2.75 Å. A site of Se is empty, and around it W–W is 3.63 Å, against 3.30 Å in the perfect sheet."}, {"method": "r²SCAN+rVV10, roughly, in the small cell", "above_the_lowest_eV": 0.13, "net_spin_μB": 2, "structure": "One Se lies 1.66 Å inwards and 0.32 Å sideways from a site of Se, with 1 Ni at 2.30 Å and 2 W at 2.35 and 2.37 Å. One Ni lies 0.71 Å sideways from a site of W, with 5 Se at 2.31 (×3) and 2.32 (×2) Å and 2 W at 2.77 and 2.79 Å. A site of Se is empty, and around it W–W is 3.82 Å, against 3.30 Å in the perfect sheet."}, {"method": "r²SCAN+rVV10, roughly, in the small cell", "above_the_lowest_eV": 0.16, "net_spin_μB": 2, "structure": "One Ni lies 0.13 Å along the normal and 0.61 Å sideways from a site of W, with 5 Se at 2.33 (×4) and 2.54 Å and 4 W at 2.86 (×2) and 3.41 (×2) Å. A site of Se is empty, and around it W–W is 3.21 Å, against 3.30 Å in the perfect sheet. The two sites are 2.53 Å apart."}], "run_times": ["r²SCAN+rVV10 single point in our DFT code (48 atoms): 18 s on 4 vCPUs (AMD EPYC).", "r²SCAN+rVV10 rough relaxations of the search, up to eight in turn, in our DFT code, 24 runs (47 atoms): 49 to 1,527 s each on 4 vCPUs (AMD EPYC 9755).", "relaxations with a learned potential, and not DFT (47 atoms): 10 s on one shared H100.", "relaxations with the learned potential PET-MAD, and not DFT (47 atoms): 187 s on 16 vCPUs (AMD EPYC).", "r²SCAN+rVV10 single point in our DFT code, 7 runs (107 to 108 atoms): 36 to 158 s each on 16 vCPUs (AMD EPYC, AMD EPYC 9755, Intel Xeon 6975P-C).", "r²SCAN+rVV10 relaxation in our DFT code, 23 runs (107 atoms): 173 to 956 s each on 16 vCPUs (AMD EPYC 9755, Intel Xeon 6975P-C).", "HSE06 single point in our DFT code (108 atoms): 14 s on one H200.", "HSE06 relaxation in our DFT code, 27 runs (107 atoms): 15 to 59 s each on one H100.", "HSE06 search for a lower electronic state in our DFT code, 7 runs (107 atoms): 65 to 115 s each on one H100.", "r²SCAN+rVV10 search for a lower electronic state in our DFT code, 6 runs (107 atoms): 617 to 1,341 s each on 16 vCPUs (Intel Xeon 6975P-C).", "screened hybrid single point in our DFT code (108 atoms): 24 s on one H100.", "screened hybrid single point with a search for a lower electronic state in our DFT code, 5 runs (107 atoms): 55 to 139 s each on one H100.", "rev-vdW-DF2 single point in our DFT code (108 atoms): 27 s on 16 vCPUs (AMD EPYC).", "rev-vdW-DF2 relaxation with a search for a lower electronic state in our DFT code, 5 runs (107 atoms): 105 to 462 s each on 16 vCPUs (AMD EPYC 9755, Intel Xeon 6975P-C).", "r²SCAN+rVV10 spin–orbit single point in our DFT code (108 atoms): 14 s on one H100.", "r²SCAN+rVV10 spin–orbit single point with a search for a lower electronic state in our DFT code, 5 runs (107 atoms): 20 to 53 s each on one H100.", "r²SCAN+rVV10 single point in our DFT code (243 atoms): 13 s on one H200.", "r²SCAN+rVV10 relaxation in our DFT code, 5 runs (242 atoms): 21 to 43 s each on one H100."]}